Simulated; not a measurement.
{"formula": "SmSnF7", "space_group": "P2_1/c", "property": "electric field gradients and quadrupole couplings", "method": {"name": "r²SCAN", "program": "our DFT code", "known_error": "In our tests on 74 crystals, 83 quadrupole couplings of various elements lay typically 10% from the measured ones, and within 25% four times in five, though small ones can be far off."}, "notes": ["The gradients are for atoms at rest. Vzz is the tensor's principal value of largest size. A site's number counts its element's sites in the structure's order.", "Spin–orbit coupling is left out, which can move the gradients at and beside Sn. In our tests it moved some heavy elements' by next to nothing, and Bi's in Bi₂Se₃ by over half.", "The remaining notes are on the crystal's structure and ground state.", "Sm is calculated as trivalent, with its 4f electrons held in the core, so their moment and levels are left out. Its PAW file is pslibrary's, regenerated with an added f projector that was set by agreement with VASP.", "Sm's empty 4f level may really lie below the conduction band, and narrow the gap.", "The gap in r²SCAN is usually too narrow, unless a real 4f level lies inside it.", "The ground state's values with spin–orbit coupling are our DFT code's without it, plus the changes that VASP finds in r²SCAN, since our DFT code can't add it with our PAW files that hold 4f electrons in the core."], "caution": "The crystal's structure or ground state is in some doubt; see the notes after the results.", "values": {"sites": {"Sm": {"Vzz_1e21_V_per_m2": null}, "Sn": {"Vzz_1e21_V_per_m2": -1.28, "asymmetry": 0.32}, "F1": {"Vzz_1e21_V_per_m2": 12.5, "asymmetry": 0.13, "Vzz_axis": "towards a neighbouring Sn"}, "F2": {"Vzz_1e21_V_per_m2": 4.36, "asymmetry": 0.6, "Vzz_axis": "at 19° to its shortest bond (to Sm)"}, "F3": {"Vzz_1e21_V_per_m2": 12.4, "asymmetry": 0.03, "Vzz_axis": "towards a neighbouring Sn"}, "F4": {"Vzz_1e21_V_per_m2": 12.7, "asymmetry": 0.09, "Vzz_axis": "towards a neighbouring Sn"}, "F5": {"Vzz_1e21_V_per_m2": 12.1, "asymmetry": 0.08, "Vzz_axis": "towards a neighbouring Sn"}, "F6": {"Vzz_1e21_V_per_m2": 13.0, "asymmetry": 0.08, "Vzz_axis": "towards a neighbouring Sn"}, "F7": {"Vzz_1e21_V_per_m2": 13.4, "asymmetry": 0.04, "Vzz_axis": "towards a neighbouring Sn"}}}, "structure": {"cell": {"a": 9.046, "b": 5.63, "c": 12.172, "beta": 117.96}, "sites": [["Sm", "4e", 0.1877, 0.2413, 0.265], ["Sn", "4e", 0.2726, 0.7445, 0.0425], ["F", "4e", 0.027, 0.7394, 0.9464], ["F", "4e", 0.035, 0.5935, 0.7316], ["F", "4e", 0.2572, 0.5483, 0.1713], ["F", "4e", 0.2708, 0.0255, 0.1382], ["F", "4e", 0.2814, 0.0487, 0.4563], ["F", "4e", 0.2893, 0.5515, 0.4175], ["F", "4e", 0.4822, 0.231, 0.3611]], "relaxed_in": "r²SCAN", "starting_structure": "a calculated one from the Materials Project"}, "ground_state": {"method": "r²SCAN", "program": "our DFT code", "energy_above_hull_meV_per_atom": 0, "magnetic_order_without_4f_moments": "none"}, "notes_on_the_results": {"notes": ["In 10²¹ V/m², Vzz comes out as −8.2 (asymmetry 0.42) at Sm. That isn't given as a value, since the 4f electrons are frozen as a round shell, which leaves out their own gradient.", "By Löwdin's projections, F4's p orbital along the axis of Vzz holds 1.76 electrons, and the two across it 1.94 each on average; F6's p orbital along the axis of Vzz holds 1.75 electrons, and the two across it 1.94 each on average; F7's p orbital along the axis of Vzz holds 1.75 electrons, and the two across it 1.94 each on average. These counts move charge from anions to cations, so they compare only between sites with like neighbours, and to about 0.03 electron. In our tests an imbalance of under 0.2 electron followed the gradient poorly.", "The remaining notes are on the crystal's structure and ground state.", "Learned potentials relaxed some other structures of this formula and put them higher, and DFT didn't calculate them, so one may still be lower."]}, "run_times": {"this_property": ["Our DFT code, r²SCAN single point with electric field gradients (36 atoms, 72 k-points): 20 s on 16 vCPUs (AMD EPYC).", "Our DFT code, r²SCAN single point (36 atoms, 72 k-points): 30 s on 16 vCPUs (AMD EPYC).", "Together these used 13 vCPU-minutes."]}}